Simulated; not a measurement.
{"formula": "KDyMo2O8", "space_group": "Pbcn", "property": "refractive index and optical absorption", "method": {"name": "r²SCAN by independent particles, moved to HSE06's gap, without excitons, local fields, phonons or spin–orbit coupling", "program": "our DFT code", "known_error": "We have no test with 4f electrons held in the core, and in our tests on 54 other crystals with direct gaps over 1.2 eV, it missed the refractive index measured below the gap by 3% on average."}, "notes": ["The 4f electrons of Dy are held in the core, so every transition from or to them is missing, and the real crystal can absorb light below these onsets.", "The onsets share the error of HSE06's gap. In our tests on 35 oxides of early transition metals to which it gave over 4 eV, HSE06's gap was always wider than the measured one, mostly an edge of absorption, by 1.0 eV on average.", "The remaining notes are on the crystal's structure and ground state.", "Dy is calculated as trivalent, with its 4f electrons held in the core, so their moment and levels are left out. Its PAW file is pslibrary's, regenerated with an added f projector that was set by agreement with VASP.", "The gap in r²SCAN is usually too narrow, but the 4f levels that are left out, above all Pr's and Tb's, can really lie inside a wide gap, and make the real one narrower still."], "structure": {"cell": {"a": 5.066, "b": 18.485, "c": 7.926}, "sites": [["K", "4c", 0, 0.2263, 0.25], ["Dy", "4c", 0, 0.9957, 0.25], ["Mo", "8d", 0.0204, 0.3992, 0.511], ["O", "8d", 0.107, 0.3128, 0.9829], ["O", "8d", 0.2315, 0.4023, 0.3337], ["O", "8d", 0.2408, 0.4069, 0.6861], ["O", "8d", 0.2506, 0.4654, 0.0029]], "relaxed_in": "r²SCAN", "starting_structure": "a measured one from the Crystallography Open Database"}, "values": {"refractive_index_at_long_wavelengths": 1.95, "electronic_permittivity": 3.78, "refractive_index_at_589_nm": 1.99, "refractive_index_at_589_nm_by_polarisation": {"along a": 2.0, "along b": 2.0, "along c": 1.98}, "birefringence_at_long_wavelengths": 0.017, "birefringence_at_589_nm": 0.015, "abbe_number": 29, "onset_of_direct_absorption_at_1_per_μm_eV": 5.24, "onset_above_band_gap_eV": 0.24, "onset_of_direct_absorption_at_10_per_μm_eV": 5.47, "direct_absorption_at_589_nm_per_μm": 0, "efficiency_of_an_ideal_solar_cell_0.5_μm_thick_by_direct_absorption_percent": 0.0}, "ground_state": {"method": "r²SCAN", "program": "our DFT code", "energy_above_hull_meV_per_atom": 0, "magnetic_order_without_4f_moments": "none"}, "notes_on_the_results": {"notes": ["Every transition is moved up by 1.07 eV, which makes the least direct gap 5.01 eV, as in HSE06. That is also its band gap.", "The transition across r²SCAN's least direct gap, at Γ, is forbidden or nearly so: its Kane energy 2|p|²/m is under 0.01 eV. The first transition at that point whose mean Kane energy is 1 eV or more lies 0.50 eV higher.", "Some polarisation reaches 1 per μm at 5.18 eV, and at 5.34 eV all of them do, a spread of 0.16 eV. By axis, it is first reached at 5.18 eV along a, 5.34 eV along b and 5.29 eV along c.", "Up to 12 eV, the mean ε₂, smoothed by 0.1 eV, has peaks of 6.7 at 6.1 eV and 6.0 at 9.2 eV."]}, "run_times": {"this_property": ["Our DFT code, HSE06 single point with band energies (48 atoms, 8 k-points, bands at 5 k-points): 4.8 min on 32 vCPUs (AMD EPYC).", "Our DFT code, r²SCAN single point with independent-particle optics (48 atoms, 24 k-points, 12-point k-mesh for the optics, 405 bands, k·p interpolation between the k-points): 76 s on 16 vCPUs (AMD EPYC).", "Our DFT code, r²SCAN single point with independent-particle optics (48 atoms, 24 k-points, 1 k-point for the optics, 146 empty bands): 38 s on 16 vCPUs (AMD EPYC).", "Together these used 3.1 vCPU-hours."]}}